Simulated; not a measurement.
{"formula": "MoS2", "space_group": "R3m", "property": "point defect", "of": {"defect": "F on S's site", "site": ["S", "3a", 0, 0, 0.417]}, "method": {"name": "r²SCAN+rVV10 supercell at one k-point, searched from several starting structures in PBEsol, corrected for its size, and set against HSE06's band edges, with the energies of the states that are stable or nearly so from a larger supercell of 96 atoms", "program": "VASP 6.6.1, with our DFT code for the band edges and the permittivity, and pydefect 0.10.1 for the correction", "known_error": "Twenty donors' levels were 0.15 eV from measured ones on average, but the seven deeper than 0.1 eV were 0.4 off and the worst 1.4; formation energies were 0.5 eV off for Schottky and Frenkel pairs, nearly all in halides, and a like calculation of neutral oxygen vacancies was 0.8 eV off; those tests had no larger supercell."}, "notes": ["F₂ is taken as no richer than at 1000 K and 1 bar, and all else is at 0 K."], "caution": "The crystal's structure or ground state is in some doubt; see the notes after the results.", "values": {"host_band_gap_eV": 1.42, "stable_charges": [1, 0, -1], "transition_levels": [{"charges": "+1/0", "above_valence_band_eV": 0.69, "below_conduction_band_eV": 0.73}, {"charges": "0/-1", "above_valence_band_eV": 1.34, "below_conduction_band_eV": 0.08}], "formation_energy_with_fermi_level_at_valence_band_top_eV": {"+1": 0.74, "0": 1.43, "-1": 2.77}, "formation_energy_with_fermi_level_in_mid_gap_eV": 1.43, "growth_for_these_energies": {"favours_the_defect": "most", "chemical_potentials_from_elements_at_0_K_eV": {"F": -3.47, "S": -1.49}, "in_equilibrium_with": ["elemental Mo", "solid MoF₃ from the Materials Project"]}, "unpaired_electrons": {"+1": 0, "0": 1, "-1": 0}, "capture_of_a_carrier": {"charge_before": 1, "captures": "electron", "zero_phonon_line_eV": 0.73, "relaxation_energy_eV": 0.23, "mean_phonon_energy_meV": 18, "huang_rhys_factor": 12.7, "classical_barrier_to_nonradiative_capture_eV": 0.27, "emission_peak_if_radiative_eV": 0.5, "emission_width_at_300_K_eV": 0.26}}, "structure": {"cell": {"a": 3.175, "c": 18.582}, "sites": [["Mo", "3a", 0, 0, 0], ["S", "3a", 0, 0, 0.2497], ["S", "3a", 0, 0, 0.417]], "relaxed_in": "r²SCAN+rVV10", "starting_structure": "a measured one from the Crystallography Open Database"}, "ground_state": {"method": "r²SCAN+rVV10", "program": "our DFT code", "energy_above_hull_meV_per_atom": 0, "magnetic_order": "none"}, "notes_on_the_results": {"notes": ["Charges from +1 to −1 were calculated, in a supercell of 48 atoms whose images lie 9.6 Å apart. There, at one mean-value k-point, away from Γ, VASP relaxed 18 defect structures with PBEsol, and then, with r²SCAN+rVV10, the best at each charge that the defect held. A relaxation stops, often at its first step in the second functional, once it is predicted to gain under 4 meV more in the first or 8 meV in the second, and that gain is counted. One that runs out of steps may have up to 50 meV left. The size correction (after Kumagai and Oba) uses a static permittivity of 5.9 to 15.0 by axis. Each of two sites of S had its own search through the charges. The numbers here are for the site S2, on which the defect costs least in r²SCAN+rVV10, to within 0.05 eV, at a charge of 0.", "Aligned by the mean electrostatic potential, HSE06's valence-band top lies 0.28 eV below r²SCAN+rVV10's, and its conduction-band bottom 0.10 eV above r²SCAN+rVV10's, whose gap is 1.04 eV with the supercell's settings. Unless it is said below, a deep level stays put while those edges move, so its depth changes by that edge's shift.", "With r²SCAN+rVV10, VASP also relaxed the states that are stable or nearly so in a larger supercell, of 96 atoms whose images lie 12.7 Å apart, and corrected them likewise. That changed their energies by +0.10 eV at +1, +0.05 eV at 0, +0.01 eV at 0 with the electron trapped and +0.14 eV at −1. The results include those changes, while the structures, the relaxation that follows a capture and any other state's energy are the first cell's. Counting from the valence-band top, the first cell alone gave (+1/0) at 0.74 eV; (0/−1) at 1.26 eV.", "At a charge of +1, it has 3 Mo at 2.21 Å, where S had 3 Mo at 2.40 Å, and lies 0.3 Å off the site. At a charge of 0, with one unpaired electron and 65% of the atoms' spin on one Mo, it has 2 Mo at 2.16 Å, where S had 3 Mo at 2.40 Å, and lies 0.4 Å off the site. At a charge of −1, it has 2 Mo at 2.17 Å, where S had 3 Mo at 2.40 Å, and lies 0.5 Å off the site.", "At a charge of +1 the defect can capture an electron from the conduction-band bottom, which frees 0.73 eV. The atoms then move, by 2.2 amu^½ Å in mass-weighted distance, and give 0.23 eV to phonons, so the emission peaks at 0.50 eV. By the forces that set off that motion, the phonons' mean energy is 18 meV, and so the Huang–Rhys factor is 13. That makes the band 0.15 eV wide at half its height in the cold, and 0.26 eV at 300 K. The two states' parabolas cross 0.27 eV up, which is the classical barrier to capture without light. Any error in HSE06's gap passes into these energies. Stiff modes rule the phonons' mean energy, so the Huang–Rhys factor is a lower bound. In our tests in GaN, this method's emission peaks were 0.15 to 0.9 eV too low.", "The levels on the other site are only for information, and are from r²SCAN+rVV10's energies in the first supercell, counted from HSE06's valence-band top. On S1 it costs as much in mid-gap, and has (+1/0) at 0.73 eV; (0/−1) at 1.25 eV.", "The level (0/−1) lies inside r²SCAN's own conduction band, and would leave the gap if it moved with that edge to HSE06's. The level (0/−1) lies so near the conduction-band bottom that the charge −1 may not be stable. Only the nearest neighbours are listed, so longer bonds may be left out. An element's sites are numbered in the order in which the structure lists them.", "The remaining notes are on the crystal's structure and ground state.", "At its size, the gap in r²SCAN+rVV10 is typically 20 to 40% too narrow, by our tests, and can be under half the real one."]}, "run_times": {"this_property": ["Our DFT code, r²SCAN single point, 2 runs (3 atoms): 2 s (196 k-points) and 3 s (722 k-points) on 4 vCPUs (AMD EPYC).", "Our DFT code, r²SCAN single point with band energies, 3 runs (3 atoms): from 6 s (196 k-points, bands at 38 k-points) to 9 s (196 k-points, bands at 151 k-points) on 4 vCPUs (AMD EPYC), summing to 23 s.", "Our DFT code, HSE06 single point with band energies (3 atoms, 432 k-points, bands at 2 k-points): 18 s on 16 vCPUs (AMD EPYC).", "Our DFT code, r²SCAN DFPT Γ-point phonons, permittivity and Born charges with their ground state (3 atoms, 338 k-points, further k-points of its own for the field's response): 28 s on 4 vCPUs (AMD EPYC).", "pydefect, finite-size charge corrections, 26 runs: 2 to 4 s each on 4 vCPUs, summing to 62 s.", "Its runs, timed or not, include those on the perfect crystal, and any on an element, but not those behind its hull of competing phases."]}}